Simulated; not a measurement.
{"formula": "RbTlTcBr6", "space_group": "C2/c", "property": "effective masses", "method": {"name": "r²SCAN+rVV10 without spin–orbit coupling or phonons, as the bare bands' conductivity masses, averaged over each edge's carriers at 300 K", "program": "The DFT code and BoltzTraP2 26.3.1"}, "notes": ["A carrier's mass is the harmonic mean over directions.", "The distance to the next band is the least at one k-point, among the states within 0.1 eV of the edge.", "Spin–orbit coupling on its heavy atoms can change the masses markedly.", "The moments are held in their order, which a real crystal may have lost at 300 K. Another order, even of nearly the same energy, can halve or double a heavy mass.", "Values are capped at 50 mₑ. A heavier mass is only rough, and the interpolation's noise can make it far too light.", "The remaining notes are on the crystal's structure and ground state.", "Without a U, the gap in r²SCAN+rVV10 of a compound with moments on an open d shell can be several times too narrow.", "r²SCAN+rVV10 can choose the wrong magnetic order, or give one to a crystal that really has none."], "caution": "Some of these results are doubtful; see the notes after them.", "values": {"electron_mass_mₑ": 13, "electron_masses_by_direction_mₑ": {"at 13° from a": 5.8, "at 13° from the normal to the ab plane": 22, "along b": "over 50"}, "electron_density_of_states_mass_mₑ": 11, "effective_density_of_conduction_states_at_300_K_per_cm3": 8.7e+20, "distance_to_the_next_conduction_band_of_its_spin_eV": 0.0, "hole_mass_mₑ": 11, "hole_masses_by_direction_mₑ": {"at 22° from the normal to the bc plane": 7.2, "along b": 15, "at 9° from [10−1]": 17}, "hole_density_of_states_mass_mₑ": 8.3, "effective_density_of_valence_states_at_300_K_per_cm3": 6e+20, "distance_to_the_next_valence_band_of_its_spin_eV": 0.0}, "structure": {"cell": {"a": 7.505, "b": 14.271, "c": 12.023, "beta": 91.87}, "sites": [["Rb", "4a", 0, 0, 0], ["Tl", "4e", 0, 0.3509, 0.25], ["Tc", "4e", 0, 0.6761, 0.25], ["Br", "8f", 0.1157, 0.4493, 0.6241], ["Br", "8f", 0.1235, 0.2008, 0.6239], ["Br", "8f", 0.2113, 0.1779, 0.137]], "relaxed_in": "r²SCAN+rVV10", "starting_structure": "a calculated one from the Alexandria database"}, "ground_state": {"method": "r²SCAN+rVV10", "program": "dft", "energy_above_hull_meV_per_atom": 105, "magnetic_order": "antiferromagnetic"}, "notes_on_the_results": {"notes": ["Electrons: 5.85 mₑ at 13° from a, 22.3 at 13° from the normal to the ab plane and 100 along b, with a harmonic mean of 13.3. Their density-of-states mass, with all bands and valleys, is 10.6 mₑ. At the edge's own wavevector, the next band of its spin lies 0.05 eV higher. Among the states within 0.1 eV of the edge, that vertical distance falls to zero.", "The magnetic cell is twice as large as the crystal's primitive cell. That folds the bands, so the next band can be the same one, brought from another wavevector.", "The remaining notes are on the crystal's structure and ground state.", "The crystal's relaxation began in space group P-31c with 18 atoms in the primitive cell, and didn't keep that symmetry."], "on_the_method": {"known_error": "We have no test on magnets or on bands as narrow as its electrons' and holes', whose masses depend strongly on the functional, and whose real carriers often hop as small polarons."}}, "run_times": {"this_property": ["r²SCAN+rVV10 single point with band energies, 8 runs (36 atoms, 48 k-points, spin-polarised): from 69 s (bands at 2 k-points) to 6.0 min (bands at 160 k-points) on 16 vCPUs, summing to 26 min.", "BoltzTraP2, band interpolation and Boltzmann transport (36 atoms, 30 bands, 167 irreducible k-points): 4 s on 4 vCPUs (AMD EPYC).", "Together these used 7.0 vCPU-hours."]}}